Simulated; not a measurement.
{"formula": "Rb2KScF6", "space_group": "I4/m", "property": "surface energy and band edges", "of": {"face": "(0 0 1)", "termination": "half a plane of Rb, with F at 0.27 Å beneath it as cut"}, "method": {"name": "r²SCAN on a slab, with HSE06 for the band edges that are marked so", "program": "dft", "known_error": "In our tests on ten faces, ionisation energies were on average 0.4 eV off in HSE06 and 0.8 in r²SCAN, and up to 1.1 and 1.7 too low (MgO), and seven faces' affinities 0.3 and 0.4 eV off on average, and up to 0.9 and 1.2; the surface energy is untested."}, "notes": ["The cut leaves half of one plane on each side, and a face that ends in a whole plane can have very different values.", "The cut breaks 30.3 Rb–F (2.87 to 3.58 Å) and 5.0 K–F (2.55 Å) bonds per nm², for the two new faces together.", "The slab is bare and stoichiometric. A learned potential (PET-OMat) chose its cut and starting positions, from which r²SCAN relaxed it, with its middle held. A reconstruction may have been missed.", "The remaining notes are on the crystal's structure and ground state.", "The gap of a halide in r²SCAN is typically 25 to 35% too narrow, by our tests."], "caution": "Some of these results are doubtful; see the notes after them.", "values": {"surface_energy_J_per_m2": 0.38, "ionisation_energy_eV": 6.84, "electron_affinity_eV": -0.71, "ionisation_energy_hse06_eV": 7.92, "electron_affinity_hse06_eV": -0.9, "tensile_surface_stress_averaged_over_directions_N_per_m": -0.7, "outer_atoms_move_out_from_slab_middle_A": {"Rb": -0.49}}, "structure": {"cell": {"a": 6.298, "c": 9.151}, "sites": [["Rb", "4d", 0, 0.5, 0.25], ["K", "2a", 0, 0, 0], ["Sc", "2b", 0, 0, 0.5], ["F", "4e", 0, 0, 0.2789], ["F", "8h", 0.2239, 0.3379, 0]], "relaxed_in": "r²SCAN", "starting_structure": "a measured one from the Crystallography Open Database", "slab": {"atoms": 100, "thickness_A": 22.9, "surface_cell": {"a": 8.91, "b": 8.91, "gamma": 90.0}}}, "ground_state": {"method": "r²SCAN", "program": "dft", "energy_above_hull_meV_per_atom": 0, "magnetic_order": "none"}, "notes_on_the_results": {"notes": ["The slab's lowest empty level lies 1.1 eV below the crystal's conduction band. It isn't counted as a state of the face, since it is bound by under 0.7 eV, if at all, and so probably spreads into the vacuum.", "The gap is wider than any in our tests, so the band edges may be off by more than in those.", "Another cut of this face gives 0.46 J/m², as the mean of its two sides."]}, "run_times": {"this_property": ["The learned potential PET-OMat, first guess at the structure, which DFT may not use (10 atoms): 9 s on 4 vCPUs (AMD EPYC).", "The learned potential PET-OMat, screening and relaxations of candidate slabs, 3 runs (at most 128 atoms): from 93 s (1 face) to 11 min (13 faces) on 16 vCPUs (AMD EPYC), summing to 15 min.", "r²SCAN relaxation in a fixed cell, 7 runs (cell with vacuum): from 16 s (30 atoms, 9 k-points, 4 steps) to 60 s (100 atoms, 4 k-points, 7 steps) on 16 vCPUs (AMD EPYC), summing to 3.8 min.", "r²SCAN single point, 9 runs (cell with vacuum): from 13 s (40 atoms, 4 k-points) to 55 s (100 atoms, 9 k-points) on 16 vCPUs (AMD EPYC), summing to 3.9 min.", "r²SCAN single point, 6 runs: from 10 s (10 atoms, 96 k-points) to 26 s (30 atoms, 16 k-points, cell with vacuum) on 4 vCPUs (AMD EPYC), summing to 98 s.", "r²SCAN single point with band energies, 3 runs (cell with vacuum): from 18 s (50 atoms, 16 k-points, bands at 11 k-points) to 1.9 min (100 atoms, 9 k-points, bands at 20 k-points) on 16 vCPUs (AMD EPYC), summing to 3.1 min.", "r²SCAN single point with band energies, 2 runs (10 atoms, bands at 1 k-point): 5 s (3×3×3 k-mesh) and 7 s (4×4×4 k-mesh) on 4 vCPUs (AMD EPYC).", "HSE06 single point with band energies (10 atoms, 3×3×3 k-mesh, bands at 2 k-points): 9 s on 16 vCPUs (AMD EPYC).", "HSE06 single point, 3 runs (4 k-points, cell with vacuum): from 21 s (30 atoms) to 79 s (60 atoms) on 16 vCPUs (AMD EPYC), summing to 2.5 min.", "Together these used 7.8 vCPU-hours.", "These runs were for 4 cuts of its faces together."]}}